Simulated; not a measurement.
{"formula": "Y5Mg4Au", "space_group": "P4/mmm", "property": "orbital make-up of the electronic states", "method": {"name": "r²SCAN, with Löwdin's projections of the states", "program": "our DFT code", "known_error": "In our tests on 61 crystals, our DFT code and VASP agreed within 0.05 eV on a centre and 1 point on a share nine times in ten, but another choice of orbitals often changes a share by 10 to 60% of itself, and typically moves a centre by 0.1 eV, or by 0.3 for an early metal's d and 0.7 for a metal's p."}, "notes": ["Our DFT code projects the states on free atoms' orbitals, made orthogonal by Löwdin's method, and our own script averages over energy, so counts and shares are approximate.", "A shell's centre is the mean energy of the middle 80% of its filled states, over all its element's atoms, and its marks are the means around their 10% and 90% points. Its count includes its share of the bonds, so a formally empty shell has one too.", "Energies are from the Fermi level, and states are counted down to −12 eV, or −17 for Y 4d. A shell may have gaps between its marks, so its centre is a mean and needn't be a level. Weight in a distant band can pull a mark far out, and the centre too.", "Densities of states are of both spins, and are converged to about 5%, except beside narrow peaks and in dips. Those at the Fermi level are averaged over about 0.1 eV, so beside a steep edge they take in its tail.", "The rest of the states lies in shells that aren't named, such as most elements' outer s, or in no orbital, as between the atoms. Most metals' empty p shells aren't projected on, so their neighbours' counts and shares take in part of that weight.", "The d shell of Y is wide enough to take in part of the neighbours' states, so its weight in the filled states and at the Fermi level can be too high.", "These states are calculated without spin–orbit coupling, which would split Au 5d."], "caution": "The crystal's structure or ground state is in some doubt; see the notes after the results.", "values": {"filled_shells": {"Y 4d": {"electrons_per_atom": 2.4, "centre_eV": -1.28, "lower_mark_eV": -3.7, "upper_mark_eV": -0.2}, "Au 5d": {"electrons_per_atom": 9.6, "centre_eV": -5.01, "lower_mark_eV": -5.4, "upper_mark_eV": -4.3}}, "states_at_the_fermi_level_per_eV_per_atom": 0.78, "mean_states_per_eV_per_atom_in_ranges_from_the_fermi_level": {"−1.5 to 0 eV": 0.77, "−0.3 to 0 eV": 0.88, "0 to 0.3 eV": 0.79, "0 to 1.5 eV": 0.82}, "shares_at_the_fermi_level_percent": {"Y 4d": 71, "Au 5d": 1, "the rest": 28}, "states_at_the_fermi_level_per_eV_per_atom_of_its_element": {"Y 4d": 1.1, "Au 5d": 0.078}}, "structure": {"cell": {"a": 3.73, "c": 19.122}, "sites": [["Y", "1a", 0, 0, 0], ["Y", "2g", 0, 0, 0.2071], ["Y", "2g", 0, 0, 0.412], ["Mg", "2h", 0.5, 0.5, 0.1038], ["Mg", "2h", 0.5, 0.5, 0.3069], ["Au", "1d", 0.5, 0.5, 0.5]], "relaxed_in": "r²SCAN", "starting_structure": "a calculated one from the Alexandria database"}, "ground_state": {"method": "r²SCAN", "program": "our DFT code", "energy_above_hull_meV_per_atom": 22, "magnetic_order": "ferromagnetic", "kind_of_order_is_decided_in_this_method": false}, "notes_on_the_results": {"notes": ["Within 1.5 eV of the Fermi level the density of states, per eV and atom and averaged over about 0.1 eV, is highest (1.10) at the upper end of that range. Within 1.5 eV of the Fermi level it is lowest (0.44) at the lower end of that range.", "The remaining notes are on the crystal's structure and ground state.", "The magnetic order is undecided, since the lowest states are too close to rank with confidence. DFT often gives a metal weak moments that the real one lacks, so this one's may not be real."]}, "run_times": {"this_property": ["Our DFT code, r²SCAN single point with density of states (10 atoms, 300 k-points, 1,296-point k-mesh for the density of states, spin-polarised): 55 s on 16 vCPUs (AMD EPYC)."]}}